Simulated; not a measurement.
{"formula": "La2Pd2Cu", "space_group": "Immm", "property": "Bader charges", "method": {"name": "r²SCAN, with Bader's analysis of the density", "program": "our DFT code", "known_error": "In our tests on over 100 crystals, our DFT code's and VASP's mean charges of an element differed by 0.01 e in the median, and by about 0.3 e at most, in perchlorates, where our DFT code's match a calculation with all the electrons."}, "notes": ["A Bader charge is not an oxidation state: in a salt it's usually smaller, and in an alloy it also counts how the atoms share the space.", "Our own script averages the atoms' charges, and gives any maximum of the density on a bond between two like atoms of a non-metal or metalloid to those atoms.", "Electrons between the atoms, as in an electride, count as an atom's unless the density has a maximum there."], "values": {"mean_charges_e": {"La": 1.33, "Pd": -1.09, "Cu": -0.47}, "mean_basin_volumes_Å3": {"La": 22.9, "Pd": 23.1, "Cu": 19.3}}, "structure": {"cell": {"a": 4.586, "b": 5.675, "c": 8.558}, "sites": [["La", "4i", 0, 0, 0.3057], ["Pd", "4g", 0, 0.251, 0], ["Cu", "2b", 0, 0.5, 0.5]], "relaxed_in": "r²SCAN", "starting_structure": "a calculated one from the Alexandria database"}, "ground_state": {"method": "r²SCAN", "program": "our DFT code", "energy_above_hull_meV_per_atom": 68, "magnetic_order": "none"}, "notes_on_the_results": {"notes": ["The remaining notes are on the crystal's structure and ground state.", "Another structure of this formula, one from Alexandria in space group C2/m, lies 29 meV per atom below the crystal."]}, "run_times": {"this_property": ["Our DFT code, r²SCAN single point with Bader charges (5 atoms, 864 k-points): 19 s on 4 vCPUs (AMD EPYC)."]}}